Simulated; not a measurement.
{"formula": "KGeWO5", "space_group": "C2/c", "property": "band gap", "method": {"name": "HSE06, without phonons or spin–orbit coupling", "program": "dft", "known_error": "In our one test on a magnet of a 4d or 5d metal HSE06's gap was about 2 eV wider than the measured one, and in 44 magnetic insulators of 3d metals it missed by 0.7 eV on average."}, "notes": ["Whether the gap is direct is judged in the zone of the magnetic cell, which is twice as large as the crystal's primitive cell and folds its bands.", "Spin–orbit coupling, which is left out, may change this gap.", "An atomic sphere holds only a third to three quarters of a 4d or 5d ion's spin.", "The remaining notes are on the crystal's structure and ground state.", "The gap in r²SCAN+U may be too narrow, but a U on Mo or W can also open a gap in a crystal that is really a metal.", "The magnetic orders were compared without spin–orbit coupling, which is strong on W, and can change which is lowest.", "r²SCAN+U can choose the wrong magnetic order, or give one to a crystal that really has none.", "A U can give moments to a compound with one d electron that really has none, as it does the metal SrVO₃, and VO₂, whose ions really pair."], "caution": "Some of these results are doubtful; see the notes after them.", "values": {"band_gap_eV": 1.02, "gap_type": "indirect", "least_direct_gap_eV": 1.17, "band_gap_with_spin_orbit_eV": null, "sizes_of_the_largest_moments_within_atomic_spheres_μB": {"W": 0.42}}, "structure": {"cell": {"a": 6.985, "b": 9.245, "c": 7.452, "beta": 115.26}, "sites": [["K", "4e", 0, 0.33, 0.25], ["Ge", "4e", 0, 0.6914, 0.25], ["W", "4a", 0, 0, 0], ["O", "4e", 0, 0.0484, 0.25], ["O", "8f", 0.0879, 0.2008, 0.6054], ["O", "8f", 0.2037, 0.4266, 0.8985]], "relaxed_in": "r²SCAN+U (U = 3 eV on W)", "starting_structure": "a calculated one from the Alexandria database"}, "ground_state": {"method": "r²SCAN+U", "program": "dft", "energy_above_hull_meV_per_atom": 52, "band_gap_eV": 1.19, "band_gap_with_spin_orbit_eV": 1.11, "magnetic_order": "antiferromagnetic"}, "notes_on_the_results": {"notes": ["HSE06 can hold up moments and open a false gap in a compound of a 4d or 5d metal that is really a metal, as many ruthenates and molybdates are.", "HSE06 with spin–orbit coupling isn't set up here for magnets. The change that the coupling makes in r²SCAN+U would leave a gap of 0.94 eV, but what it does to this partly filled shell there needn't hold in HSE06."]}, "run_times": {"this_property": ["HSE06 single point with band energies (32 atoms, 3×3×3 k-mesh, bands at 8 k-points, spin-polarised): 2.1 min on 16 vCPUs (Intel Xeon).", "HSE06 single point with band energies (32 atoms, 3×3×3 k-mesh, bands at 8 k-points, spin-polarised): 80 s on 32 vCPUs (Intel Xeon).", "PBEsol+U single point, 2 runs (32 atoms, 8 k-points, spin-polarised): 18 to 25 s each on 4 vCPUs (Intel Xeon).", "PBEsol+U search for the lowest filling of the orbitals (32 atoms, 8 k-points, spin-polarised, light settings): 3.5 min on 4 vCPUs (Intel Xeon).", "Together these used 93 vCPU-minutes."]}}